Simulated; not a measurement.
{"formula": "NaPr2(SO4)2F3", "space_group": "C2/c", "property": "band gap", "method": {"name": "HSE06, without phonons or spin–orbit coupling", "program": "our DFT code"}, "notes": ["HSE06's band edges were sought on its k-mesh, at points where the ground state's bands lie at or near their edges, and where its own levels pointed to a narrower gap. So a place that symmetry doesn't fix is usually taken from those bands, and is only rough.", "Real 4f levels can lie within the gap, and absorb light below it.", "Coordinates of k are in the reciprocal axes of the conventional cell.", "The remaining notes are on the crystal's structure and ground state.", "Pr is calculated as trivalent, with its 4f electrons held in the core, so their moment and levels are left out. Its PAW file is pslibrary's, regenerated with an added f projector that was set by agreement with VASP.", "Pr's filled 4f level can really lie above the anions' bands, and narrow the gap greatly. Pr₂O₃'s measured optical gap is 3.9 eV (quoted by Boust et al., arXiv:2110.00400), while in our test HSE06 gave 5.3 with Pr's 4f shell frozen."], "structure": {"cell": {"a": 15.656, "b": 6.93, "c": 8.241, "beta": 115.71}, "sites": [["Na", "4e", 0, 0.1223, 0.25], ["Pr", "8f", 0.1197, 0.4086, 0.962], ["S", "8f", 0.1786, 0.0853, 0.6619], ["O", "8f", 0.1197, 0.0901, 0.1139], ["O", "8f", 0.1308, 0.2357, 0.5263], ["O", "8f", 0.1943, 0.1504, 0.8451], ["O", "8f", 0.2249, 0.4527, 0.3208], ["F", "4e", 0, 0.7886, 0.25], ["F", "8f", 0.0446, 0.4436, 0.1602]], "relaxed_in": "r²SCAN", "starting_structure": "a calculated one from the Materials Project"}, "values": {"band_gap_eV": 8.18, "gap_type": "indirect", "valence_top_at": "Γ", "conduction_bottom_at": "near k = (0.59, 0.36, −0.04)", "least_direct_gap_eV": 8.24, "least_direct_gap_at": "near k = (0.81, 0.13, −0.16)"}, "ground_state": {"method": "r²SCAN", "program": "our DFT code", "energy_above_hull_meV_per_atom": 0, "band_gap_eV": 6.95, "magnetic_order_without_4f_moments": "none"}, "notes_on_the_results": {"on_the_method": {"known_error": "In our tests on 19 crystals other than halides to which it gave over 6 eV, HSE06 missed the measured gap, mostly an edge of absorption, by 0.65 eV on average, and was usually too narrow."}}, "run_times": {"this_property": ["Our DFT code, HSE06 single point with band energies (32 atoms, 16 k-points, bands at 5 k-points): 3.8 min on 16 vCPUs (AMD EPYC)."]}}